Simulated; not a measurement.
{"formula": "Na5BrCl4", "space_group": "R-3m", "property": "relaxed structure and formation energy", "method": {"name": "r²SCAN", "program": "dft", "known_error": "On oxides and halides in our tests, it missed measured formation enthalpies by 0.07 eV per atom and volumes by 1% on average. Its competing phases and elements may have used any of our builds. Put on one zero, their energies agreed within 0.13 meV per atom in nine of ten, but about one magnetic run in fifty ended in another state."}, "notes": ["A learned potential took the relaxation's first steps, and DFT finished it. No distortion of lower symmetry was looked for, except any that an order of spins or orbitals brings, so the crystal may be unstable against one.", "The hull is built from a list of measured and predicted phases of these elements, in the same method. Most of those were relaxed by a learned potential and then loosely by DFT, which in a few left the potential's cell as it was.", "A label such as Na1 counts that element's sites, in the structure's order.", "The formation energy is relative to bcc Na, solid Br₂ and Cl₂ molecules.", "Our list of phases has no other structure of this formula, so none was compared.", "The relaxed crystal is itself among the listed phases, one from the Materials Project.", "The gap of a halide in r²SCAN is typically 25 to 35% too narrow, by our tests."], "structure": {"cell": {"a": 4.015, "c": 49.162}, "sites": [["Na", "3a", 0, 0, 0], ["Na", "6c", 0, 0, 0.2029], ["Na", "6c", 0, 0, 0.3985], ["Br", "3b", 0, 0, 0.5], ["Cl", "6c", 0, 0, 0.0978], ["Cl", "6c", 0, 0, 0.3007]], "relaxed_in": "r²SCAN", "before_relaxation": {"source": "a calculated one from the Materials Project", "space_group": "R-3m", "cell": {"a": 4.01, "c": 49.089}, "sites": [["Na", "3a", 0, 0, 0], ["Na", "6c", 0, 0, 0.2029], ["Na", "6c", 0, 0, 0.3987], ["Br", "3b", 0, 0, 0.5], ["Cl", "6c", 0, 0, 0.0979], ["Cl", "6c", 0, 0, 0.3006]]}}, "values": {"formation_energy_eV_per_atom": -2.036, "energy_above_hull_meV_per_atom": 4, "cohesive_energy_eV_per_atom": 3.23, "band_gap_eV": 5.05, "gap_is_direct": true, "least_direct_gap_eV": 5.05, "density_g_per_cm3": 2.44, "volume_Å3_per_atom": 22.88, "magnetic_order": "none", "dimensions_of_bonding": 3, "is_polar": false, "nearest_neighbours_Å": {"Na–Cl": 2.82, "Na–Br": 2.92}, "neighbours": {"Na1": "6 Cl at 2.82 Å [NaCl₆ octahedron]", "Na2": "3 Cl at 2.82 Å and 3 Br at 2.92 Å [NaCl₃Br₃ octahedron]", "Na3": "6 Cl at 2.82 Å [NaCl₆ octahedron]", "Br": "6 Na at 2.92 Å", "Cl1": "6 Na at 2.82 Å", "Cl2": "6 Na at 2.82 Å"}, "shortest_distances_of_other_pairs_Å": {"Na–Na": 3.96}, "lowest_mixture_of_other_formulas": [{"formula": "NaCl", "space_group": "Fm-3m", "share_of_atoms": 0.8, "formation_energy_eV_per_atom": -2.098, "structure_is_from": "the Materials Project"}, {"formula": "NaBr", "space_group": "Fm-3m", "share_of_atoms": 0.2, "formation_energy_eV_per_atom": -1.807, "structure_is_from": "the Materials Project"}], "energy_above_that_mixture_meV_per_atom": 4}, "notes_on_the_results": {"notes": ["Through their 6 Cl, Na1 and Na3 each share edges with 12 Na, and corners with 6 Na (Na–Cl–Na 180°). Through its 3 Br and 3 Cl, Na2 shares edges with 12 Na, and corners with 6 Na (Na–Cl/Br–Na 180°).", "No moments survive from a start with parallel spins.", "The band gap is direct, at Γ."]}, "run_times": {"relaxation_and_ground_state": ["r²SCAN single point (10 atoms, 49 k-points, spin-polarised): 12 s on 4 vCPUs (Intel Xeon Platinum 8259CL).", "r²SCAN single point (10 atoms, 196 k-points): 3 s on 16 vCPUs (AMD EPYC).", "r²SCAN relaxation (10 atoms, 49 k-points, 4 steps): 7 s on 4 vCPUs (Intel Xeon 6975P-C).", "r²SCAN single point with band energies, 2 runs (10 atoms, 49 k-points): 4 s (bands at 3 k-points) and 9 s (bands at 28 k-points) on 4 vCPUs.", "Together these used 2.9 vCPU-minutes."]}}